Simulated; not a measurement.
{"step": "SiBrI* → SiI* + Br*", "face": "ScSi(010)", "about": "Part of a network of reactions for the thermal atomic layer deposition of ScSi on itself. The slab was cut from the crystal at rev-vdW-DF2's lattice (a = 3.975, b = 9.870, c = 3.658 Å), and is 7.6 Å thick, with its lowest 50% of atoms held and Sc and Si outermost. In rev-vdW-DF2 it had the lowest surface energy of 26 endings of 9 low-index faces that aren't polar, each in its smallest cell, at chemical potentials midway between those of the film's equilibria with its two neighbouring solids. In rev-vdW-DF2's tests of this slab with Cl, CO and an adatom, a finer k-mesh than the energies' moved an energy of adsorption by up to 0.01 eV (0.6%), a wider cell (where the site was the same) by 0.007 eV (0.3%), and more held layers by 0.02 eV (1.1%), where the percentages are of those energies' mean size. Its low work function can bring the program's warning of density in the vacuum, but 7.5 Å more vacuum moved the energies of HN(CH₃)₂, CH₃ and Br by at most 0.001 eV (0.1% of their binding).", "method": "Plane-wave PAW DFT in our DFT code. rev-vdW-DF2 made the structures and vibrations, from starts that learned potentials proposed, and r²SCAN+rVV10, optB88-vdW and RPBE are single points on those structures. optB88-vdW is close kin to rev-vdW-DF2, so their agreement shows little, and RPBE has no dispersion, so it binds large fragments too weakly. A star marks what is adsorbed. Each fragment is alone in its cell on a clean face, where a film that grows is crowded and rough. Energies are electronic, with no zero-point energy unless they say so. The slab is Sc32Si32, with its lowest 32 atoms held, in a cell of 1.16 nm² by 25 Å, with a dipole correction. Its k-mesh is 2×2 shifted for structures and 3×3 for energies, which are extrapolated from a Gaussian smearing of 0.2 eV. Each energy had a search for lower electronic states. rev-vdW-DF2's also tested for a magnet, and the other methods have spin only where it found one. Wavenumbers are with the slab held still, so by the reduced mass the stretch of a bond to one of its atoms is too low, by up to about half where that atom is much the lighter. Reactants and products are each at their lowest found, and apart, from runs that aren't among those timed here. Atoms count as bonded within 1.22 times the sum of their covalent radii plus 0.1 Å, and hollows of different stacking aren't told apart.", "search": "The learned potential PET-MAD began 18 scans and 40 guesses with the bonds half made, and refined the lowest, which it also tried at 24 other places. Another learned potential climbed from 32 copies of the lowest tops. DFT tried 1 of the lowest paths, and a lower one may exist. Moves between sites and conformers are taken to be faster than the step. One calculator jumped between all these structures, which is the likely cause of any warning on its trajectory's energy.", "known_errors": ["Against 15 barriers of small molecules on Ru, Rh, Ir and NiAl, derived from measurements (three are those of functionals that match molecular beams, one of them RPBE), the mean absolute error was 0.41 eV (46% of the mean size) in rev-vdW-DF2, 0.50 (55%) in r²SCAN+rVV10, 0.35 (39%) in optB88-vdW and 0.16 (18%) in RPBE. On average rev-vdW-DF2 put the 7 from the gas 0.56 eV (77%) too low, the 5 splittings on the surface 0.29 eV (31%) too low and the 3 recombinations 0.28 eV (22%) too high. In rev-vdW-DF2, 29 differences between them of over 0.2 eV (0.87 on average) were 58% off, and 86% had the right sign. So rev-vdW-DF2 missed our pass mark (0.2 eV and 25%, with differences under 50% off and 85% right in sign). RPBE met it. Trends between faces are barely tested. No measured case had a halogen, a precursor or a large ligand, or was on Mo or a silicide.", "A random 162 steps were searched again on PET-MAD alone, about three times as hard and from another seed. In rev-vdW-DF2 its top was over 0.1 eV lower (about 14% of a typical barrier) in 24, and that much higher in 11. Only 10 of the lower ones were converged saddles that lead to the products, and those were at most 0.5 eV lower.", "As a test of the program alone, VASP made r²SCAN+rVV10 single points on the same structures for 1099 steps of smaller fragments without spin. Its barriers differed from our DFT code's by a mean 0.004 eV (0.6% of their mean size), and by at most 0.03."], "outcome": "In DFT a rough band between a minimum of the reactants and one of the products showed no saddle above both, so the top is the highest minimum on it.", "top_above_the_reactants_eV": {"r²SCAN+rVV10": 0.2, "optB88-vdW": 0.16, "RPBE": 0.14}, "reaction_energy_eV": {"rev-vdW-DF2": -1.68, "r²SCAN+rVV10": -1.81, "optB88-vdW": -1.72, "RPBE": -1.54, "range": "0.27 eV, 16% of their mean size (0.13 eV without RPBE)", "signs": "agree"}, "rates": {"about": "By transition-state theory, at kT/h over the highest in free energy of the top and the two sides, with no tunnelling, diffusion or count of equivalent paths. Where two fragments meet, a constant is per site, and is to be multiplied by both coverages. The adsorbate's atoms vibrate harmonically on a rigid slab, with imaginary modes and those under 50 cm⁻¹ raised to that, which understates the entropy of what is loosely bound.", "°C": [200, 300, 400], "forward": {"rev-vdW-DF2_zero_point_change_to_the_top_eV": 0.0, "rev-vdW-DF2_prefactor_over_the_top_at_300_°C_per_s": "1.7e+13", "log10_rate_constant_per_s": {"rev-vdW-DF2": [11.4, 11.8, 12.1], "r²SCAN+rVV10": [11.1, 11.5, 11.8], "optB88-vdW": [11.5, 11.8, 12.1], "RPBE": [11.7, 12.0, 12.3], "range": [0.6, 0.5, 0.5], "range_without_RPBE": [0.4, 0.3, 0.3]}}, "backward": {"rev-vdW-DF2_zero_point_change_to_the_top_eV": 0.0, "rev-vdW-DF2_prefactor_over_the_top_at_300_°C_per_s": "2.2e+13", "log10_rate_constant_per_s": {"rev-vdW-DF2": [-6.4, -2.9, -0.4], "r²SCAN+rVV10": [-8.1, -4.3, -1.6], "optB88-vdW": [-6.8, -3.2, -0.7], "RPBE": [-4.6, -1.4, 0.9], "range": [3.5, 2.9, 2.5], "range_without_RPBE": [1.7, 1.4, 1.2]}}}, "in_rev-vdW-DF2": {"apart": {"SiBrI*": "Si to 2 Sc and 1 Si; I to 2 Sc", "Br*": "Br to 2 Sc", "SiI*": "Si to 2 Sc and 1 Si; I to 2 Sc"}, "along_the_path": {"before": {"eV_against_the_top_on_the_structures_mesh": 0.0, "parting_Br1–Si2_Å": 2.4, "bonded": "Si to 2 Sc and 1 Si; I to 2 Sc"}, "top": {"eV_against_the_top_on_the_structures_mesh": 0.0, "parting_Br1–Si2_Å": 2.4, "bonded": "Si to 2 Sc and 1 Si; I to 2 Sc"}, "after": {"eV_against_the_top_on_the_structures_mesh": -2.29, "parting_Br1–Si2_Å": 4.36, "bonded": "Br to 2 Sc; Si to 4 Sc and 1 Si; I to 2 Sc"}}, "at_the_top": {"bonds_to_the_slab_Å": {"Si2–Si(s)": [2.62], "Si2–Sc(s)": [2.74, 2.74], "I3–Sc(s)": [3.08, 3.1]}, "own_bonds_Å": {"Br1–Si2": 2.4, "Si2–I3": 2.82}, "bader_charge_e": -1.27, "bader_charges_e": {"Br1": -0.64, "Si2": -0.06, "I3": -0.58}, "work_function_eV": {"clean": 2.93, "with_it": 4.36}, "d_band_centre_of_the_bonded_atoms_when_clean_eV": 1.38, "largest_move_of_a_slab_atom_Å": 0.21, "wavenumbers_cm-1": "8i 24 45 50 76 93 183 201 298", "structure_Å": "Br1 0.00 0.00 3.89; Si2 -0.93 -0.73 1.81; I3 -2.76 -2.72 2.62; Si(s) -1.60 -1.45 -0.61; Sc(s) 1.07 -1.46 0.08; Sc(s) -1.83 1.21 0.09; Sc(s) -4.17 -1.48 0.16; Sc(s) -1.42 -4.01 0.16"}}, "notes": ["Past the top further bonds part, to give Br* + I* + Si*, so the path doesn't end at the equation's products, and any backward rate follows only from detailed balance."], "run_times": ["a search for a fragment's poses with the learned potential PET-MAD (67 atoms): 507 s on 16 vCPUs (AMD EPYC).", "a search for a step's saddles with the learned potential PET-MAD (67 atoms): 516 s on 16 vCPUs (AMD EPYC).", "rev-vdW-DF2 search for a saddle and its ends in our DFT code, with the learned potential PET-MAD choosing the steps, 2 runs (67 atoms): 127 to 710 s each on 16 vCPUs (AMD EPYC, Intel Xeon).", "rev-vdW-DF2 relaxation of a slab in our DFT code (64 atoms): 66 s on 16 vCPUs (Intel Xeon).", "rev-vdW-DF2 single point on a slab in our DFT code, with a search for lower electronic states, 3 runs (64 to 67 atoms): 26 to 242 s each on 16 vCPUs (AMD EPYC, Intel Xeon).", "r²SCAN+rVV10 single point on a slab in our DFT code, with a search for lower electronic states, 2 runs (64 to 67 atoms): 99 to 110 s each on 16 vCPUs (AMD EPYC).", "optB88-vdW single point on a slab in our DFT code, with a search for lower electronic states, 2 runs (64 to 67 atoms): 34 to 72 s each on 16 vCPUs (AMD EPYC, Intel Xeon).", "RPBE single point on a slab in our DFT code, with a search for lower electronic states, 2 runs (64 to 67 atoms): 48 to 51 s each on 16 vCPUs (Intel Xeon).", "searches for saddles and their ends with a learned potential, and not DFT (67 atoms): 24 s on one shared H100.", "rev-vdW-DF2 force constants of an adsorbate by finite differences in our DFT code (67 atoms): 225 s on 16 vCPUs (Intel Xeon)."]}